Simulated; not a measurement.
{"formula": "HgRuCl6", "space_group": "C2/m", "property": "altermagnetism and spin splitting", "method": {"name": "r²SCAN+rVV10", "program": "dft", "known_error": "Its classing of a given order agreed with a second analysis for all 137 antiferromagnets in our tests, so it is as sure as the calculated order and structure."}, "notes": ["These values belong to the calculated collinear order, which may well not be the real one, and another order would have others.", "In the calculated order, spins are opposed in half of the Ru–Ru pairs at 6.09 Å and in all at 6.31 Å. The real crystal's pattern can be another.", "The values leave out spin–orbit coupling.", "The remaining notes are on the crystal's structure and ground state.", "Without a U, the gap in r²SCAN+rVV10 of a compound with moments on an open d shell can be several times too narrow.", "The magnetic orders were compared without spin–orbit coupling, which is strong on Ru, and can change which is lowest.", "r²SCAN+rVV10 can choose the wrong magnetic order, or give one to a crystal that really has none."], "values": {"is_altermagnet": false, "largest_spin_moment_within_a_sphere_μB": 1.25}, "structure": {"cell": {"a": 6.457, "b": 10.317, "c": 6.315, "beta": 109.74}, "sites": [["Hg", "2a", 0, 0, 0], ["Ru", "2d", 0, 0.5, 0.5], ["Cl", "4i", 0.276, 0, 0.7112], ["Cl", "8j", 0.2208, 0.3403, 0.7352]], "relaxed_in": "r²SCAN+rVV10", "starting_structure": "a calculated one from the Alexandria database"}, "ground_state": {"method": "r²SCAN+rVV10", "program": "dft", "energy_above_hull_meV_per_atom": 19, "magnetic_order": "antiferromagnetic"}, "notes_on_the_results": {"notes": ["It isn't an altermagnet, since a translation takes one spin's atoms to the other's, which makes the two spins' bands the same at every k-point. None of the orders that were searched is one."]}}